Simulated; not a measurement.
{"formula": "Y2MgIr2", "space_group": "C2/c", "property": "optical response and colour of a metal", "method": {"name": "r²SCAN", "program": "dft", "known_error": "In our tests on 21 metals, its reflectance near 633 nm missed the measured one by 4 percentage points in the median, but by 19 to 28 in copper, TiN and AuAl₂, and in an earlier test by 38 in VN."}, "notes": ["The spectrum is that of independent particles, without local fields or spin–orbit coupling. The free electrons' damping isn't calculated, but taken as 0.1 eV. The transitions between bands are smeared by 0.1 eV, and their lifetimes, which would smooth peaks and dips, are left out.", "A reflectance is a flat surface's at normal incidence, and the colour is that of its mirror reflection in daylight. They and ε are means over polarisations. The film is free-standing and has that mean ε, and the sunlight is AM1.5G. The sphere is far smaller than the wavelength, and a value for a range is a mean over photon energy.", "The lowest plasmon is taken as the first energy at which ε₁ rises through zero with an ε₂ under 2, or under 5 if that zero is sharp. The strongest peak of energy loss can lie far higher. Over 8 eV ε₁ often grazes zero, so the plasmon can be many eV wide, and another zero could have counted. Its energy hasn't been tested against measurement."], "caution": "The crystal's structure or ground state is in some doubt; see the notes after the results.", "values": {"unscreened_plasma_energy_of_free_electrons_eV": 2.28, "least_unscreened_plasma_energy_over_polarisations_eV": 2.14, "polarisation_of_plasmon_and_onset": "none, as they are those of the mean ε", "lowest_plasmon_eV": 12.68, "interband_onset_eV": null, "reflectance_percent": {"450 nm": 49, "550 nm": 48, "633 nm": 51, "650 nm": 52}, "permittivity_at_633_nm": {"ε1": 2.4, "ε2": 19}, "interband_ε2": {"0.5 eV": 50, "0.75 eV": 34, "1 eV": 27, "1.25 eV": 25, "1.5 eV": 23, "2 eV": 19, "3 eV": 15, "5 eV": 7.1}, "colour_CIELAB": {"L*": 75, "a*": 2, "b*": 0, "C*": 2}, "sunlight_absorbed_by_an_opaque_piece_percent": 47, "daylight_through_a_10_nm_film_percent": 26, "width_of_hyperbolic_range_eV": 0.0, "absorption_of_a_small_sphere_in_water_um2_per_um3": {"400 to 700 nm": 14, "700 to 1350 nm": 5.1}, "mean_interband_ε2_from_800_to_2500_nm": 30}, "structure": {"cell": {"a": 10.204, "b": 5.44, "c": 8.04, "beta": 107.92}, "sites": [["Y", "8f", 0.1456, 0.1538, 0.1469], ["Mg", "4e", 0, 0.6328, 0.25], ["Ir", "8f", 0.1401, 0.3444, 0.5156]], "relaxed_in": "r²SCAN", "starting_structure": "a calculated one from the Alexandria database"}, "ground_state": {"method": "r²SCAN", "program": "dft", "energy_above_hull_meV_per_atom": 28, "magnetic_order": "none"}, "notes_on_the_results": {"notes": ["The free electrons' plasma energy is 2.28 eV (2.4 along b, 2.3 at 31° from c and 2.1 at 13° from a). The mean ε₁ first rises through zero at 0.56 eV, but with an ε₂ of 47 that is too damped to count as a plasmon. The lowest zero that is sharp, or has little loss, is the plasmon at 12.68 eV.", "The mean ε₂ of the transitions between bands is already over 1 at 0.3 eV, the lowest energy that is looked at, so no onset is given. A clear window, in which it stays under 1 just above the plasmon, is looked for only where the plasmon lies under 5 eV.", "At 633 nm, by axis, ε is −2.6 + 20i at 35° from a, 4.4 + 19i at 53° from c and 5.3 + 19i along b. Depending on the polarisation, the reflectance runs from 49 to 56%, a contrast of 7 points.", "The absorption of a small sphere of it in water has no strong, clear peak between 0.5 and 5 eV, but rises to 72 μm² per μm³ by 5 eV. The sphere's plasmon needs ε₁ near −3.5 and a small ε₂.", "From 1.68 eV to 3.42 eV, ε₁ is negative for one polarisation and positive for another, and that is the widest of several such stretches. But to count as hyperbolic it has to be larger in size than ε₂ in both, and no such range is 0.05 eV wide. Within that stretch it comes nearest at 3.23 eV, where ε is −1.7 + 12i at 24° from a and 2.4 + 16i along b.", "The remaining notes are on the crystal's structure and ground state.", "The crystal lies 28 meV per atom above another structure of this formula, one from Alexandria in space group Immm."]}, "run_times": {"this_property": ["r²SCAN single point with independent-particle optics (10 atoms, 300 k-points, 150-point k-mesh for the optics, 168 bands, k·p interpolation between the k-points): 35 s on 16 vCPUs (AMD EPYC)."]}}